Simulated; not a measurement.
{"formula": "Ta4Nb2C5", "space_group": "C2/m", "property": "optical response and colour of a metal", "method": {"name": "r²SCAN", "program": "dft", "known_error": "In our tests on 21 metals, its reflectance near 633 nm missed the measured one by 4 percentage points in the median, but by 19 to 28 in copper, TiN and AuAl₂, and in an earlier test by 38 in VN."}, "notes": ["The spectrum is that of independent particles, without local fields or spin–orbit coupling. The free electrons' damping isn't calculated, but taken as 0.1 eV. The transitions between bands are smeared by 0.1 eV, and their lifetimes, which would smooth peaks and dips, are left out.", "A reflectance is a flat surface's at normal incidence, and the colour is that of its mirror reflection in daylight. They and ε are means over polarisations. The film is free-standing and has that mean ε, and the sunlight is AM1.5G. The sphere is far smaller than the wavelength, and a value for a range is a mean over photon energy.", "The lowest plasmon is taken as the first energy at which ε₁ rises through zero with an ε₂ under 2, or under 5 if that zero is sharp. The strongest peak of energy loss can lie far higher. Over 8 eV ε₁ often grazes zero, so the plasmon can be many eV wide, and another zero could have counted. Its energy hasn't been tested against measurement."], "values": {"unscreened_plasma_energy_of_free_electrons_eV": 3.85, "least_unscreened_plasma_energy_over_polarisations_eV": 3.42, "polarisation_of_plasmon_and_onset": "in the direction in which the crystal conducts best", "lowest_plasmon_eV": 23.46, "interband_onset_eV": null, "reflectance_percent": {"450 nm": 51, "550 nm": 59, "633 nm": 61, "650 nm": 61}, "permittivity_at_633_nm": {"ε1": -3.3, "ε2": 27}, "interband_ε2": {"0.5 eV": 77, "0.75 eV": 49, "1 eV": 38, "1.25 eV": 38, "1.5 eV": 35, "2 eV": 26, "3 eV": 14, "5 eV": 11}, "plasmonic_quality_−ε1/ε2_at_633_nm": 0.12, "colour_CIELAB": {"L*": 81, "a*": -1, "b*": 6, "C*": 6}, "sunlight_absorbed_by_an_opaque_piece_percent": 39, "daylight_through_a_10_nm_film_percent": 19, "width_of_hyperbolic_range_eV": 0.0, "absorption_of_a_small_sphere_in_water_um2_per_um3": {"400 to 700 nm": 14, "700 to 1350 nm": 4.0}, "mean_interband_ε2_from_800_to_2500_nm": 44}, "structure": {"cell": {"a": 5.46, "b": 9.441, "c": 5.452, "beta": 109.44}, "sites": [["Ta", "8j", 0.242, 0.1741, 0.247], ["Nb", "4i", 0.239, 0, 0.7603], ["C", "2a", 0, 0, 0], ["C", "4g", 0, 0.3306, 0], ["C", "4h", 0, 0.1668, 0.5]], "relaxed_in": "r²SCAN", "starting_structure": "a calculated one, made by putting other elements into a structure from the Materials Project or the Crystallography Open Database and relaxing it with the learned potential PET-OMat"}, "ground_state": {"method": "r²SCAN", "program": "dft", "energy_above_hull_meV_per_atom": 5, "magnetic_order": "none"}, "notes_on_the_results": {"notes": ["The free electrons' plasma energy is 3.85 eV (4.1 at 10° from a, 4.0 along b and 3.4 nearly perpendicular to the ab plane). The plasmon is given for light polarised in the direction in which the crystal conducts best. That polarisation's ε₁ first rises through zero at 1.06 eV, but with an ε₂ of 30 that is too damped to count as a plasmon. The lowest zero that is sharp, or has little loss, is the plasmon at 23.46 eV.", "For light polarised in the direction in which the crystal conducts best, the ε₂ of the transitions between bands is already over 1 at 0.3 eV, the lowest energy that is looked at, so no onset is given. A clear window, in which it stays under 1 just above the plasmon, is looked for only where the plasmon lies under 5 eV.", "At 633 nm, by axis, ε is −6.9 + 28i at 50° from a, −5.1 + 26i along b and 2.2 + 28i at 30° from c. Depending on the polarisation, the reflectance runs from 59 to 63%, a contrast of 4 points.", "The absorption of a small sphere of it in water has no strong, clear peak between 0.5 and 5 eV, but rises to 37 μm² per μm³ by 5 eV. The sphere's plasmon needs ε₁ near −3.5 and a small ε₂.", "From 5.64 eV to 7.28 eV, ε₁ is negative for one polarisation and positive for another, and that is the widest of several such stretches. But to count as hyperbolic it has to be larger in size than ε₂ in both, and no such range is 0.05 eV wide. Within that stretch it comes nearest at 6.76 eV, where ε is −0.81 + 8.3i along b and 0.42 + 8.7i at 7° from a."]}, "run_times": {"this_property": ["r²SCAN single point with independent-particle optics (11 atoms, 8×8×8 k-mesh, 73 empty bands): 8.8 min on 16 vCPUs (AMD EPYC)."]}}